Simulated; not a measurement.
{"material": "AlN with Sc on 33.3% of the cation sites, stress-free", "series": ["AlN with n Sc on cation sites, in a cell of 48 formula units, stress-free: the number n changes", "AlN with 16 X on cation sites, in a cell of 48 formula units, stress-free: the element X changes", "AlN with 16 Sc on cation sites, in a cell of 48 formula units, stress-free: the dopants' arrangement changes"], "method": "Plane-wave PAW DFT in our DFT code, with static nuclei, in a neutral periodic cell of 48 formula units, Al32Sc16N48. Structures were searched with the learned potential PET-MAD, which also proposed the steps, and relaxed on r²SCAN+rVV10's forces at the k-point (¼, ¼, ¼). Values in r²SCAN, PBEsol and LDA are each relaxed again in that functional, on its own lattice, and HSE06's are single points on the r²SCAN+rVV10 structures. Energies, gaps and charges are taken on four k-points that include Γ, after a search for lower electronic states, which also tries spin in the main method, and in the others if the gap is narrow. A gap is between the last filled and the first empty level there, a defect's included. The smooth cutoff is centred at 570 eV, or 510 eV in HSE06. The cell's size and c/a are free, and it keeps its hexagonal shape. The cations are in one fixed quasi-random arrangement. Coordinations are Hoppe's effective ones, with their weighted bond lengths. The dopants' and vacancies' sites aren't searched again in the reversed state, so it can differ in energy. Uniform reversal is a climbing elastic band on which the columns of atoms along c are held in step. The atoms are otherwise free. A barrier is its top over the starting state. That top wasn't tested for a second unstable direction, so a lower way may lie beside it. The polarisation is half the charge that a reversal moves along c, by Berry phases. Those phases, and the images' and the reversed state's energies, are at (¼, ¼, ¼). The steepest slope is the field along c at which the band's own path would run downhill throughout. Nothing is relaxed in a field, so it only estimates the intrinsic coercive field. Real films switch by nuclei and moving walls, at lower fields. The free path holds no atoms, and its barrier depends on the cell's size. It was searched with PET-MAD, on which its way between the saddles rests. The other methods have only the saddle that is highest in the main one.", "known_errors": ["The checks against measurements give mean differences, for r²SCAN+rVV10 unless another method is named. Our marks were set beforehand. A value's is in brackets, and changes between compositions or stresses have to be within 50% of their size, with 80% going the right way.", "The polarisation, against the remanent one of AlScN, AlBN, AlYN, AlGdN, GaScN and ZnMgO films: 7% off on 15 values (mark 10%); the changes are 37% off; 6 of 6 go the right way. This met our marks.", "The steepest slope of a uniform reversal's energy against its polarisation, in stress-free cells, against alloy films' coercive fields: 4.0 times as large on 9 values (mark 50%). This missed our marks. In clamped AlScN it's 6 times. Films switch by nuclei and moving walls.", "That slope's relative changes, against those of coercive fields: the changes are 39% off; 12 of 14 go the right way. This met our marks.", "Barriers have no measured values. Other dopants weren't checked, nor the effects of vacancies.", "VASP's r²SCAN+rVV10 differs by 1% on 6 barriers (of 228 meV per formula unit on average).", "In undoped crystals, on 24 barriers (of 409 meV per formula unit on average), the differences from the RPA are 3% for r²SCAN+rVV10, 4% for r²SCAN, 8% for PBEsol, 4% for LDA and 2% for HSE06.", "The free path is searched twice, the second time harder, and the lower sound one is kept. ", "Our DFT code warns that the Berry phases' mesh is coarse, but 2×2×4 k-points changed 7 polarisations by 0.2% at most.", "Another quasi-random arrangement of the dopants changed 12 uniform barriers by 4% on average, and 19 meV per formula unit at most."], "starting_state": {"r²SCAN+rVV10": {"a_A": 3.262, "c_A": 4.996, "c_over_a": 1.532, "mean_u": 0.3949, "least_and_most_buckling_of_a_column_A": [0.34, 0.62], "volume_per_cation_site_A3": 23.01, "by_element": {"Al": {"coordination": 4.0, "bond_A": 1.907, "bader_charge_e": 2.49}, "Sc": {"coordination": 4.0, "bond_A": 2.074, "bader_charge_e": 1.88}, "N": {"coordination": 3.8, "bond_A": 1.945, "bader_charge_e": -2.29}}}, "gap_eV": {"r²SCAN+rVV10": 3.7, "HSE06": 4.58}}, "uniform_reversal": {"by the layered hexagonal structure": {"motion": "Each buckled layer flattens, and buckles the other way.", "barrier_meV_per_formula_unit": {"r²SCAN+rVV10": 81.8, "r²SCAN": 91.2, "PBEsol": 52.7, "LDA": 46.0, "HSE06": 80.3}, "polarisation_uC_per_cm2": {"r²SCAN+rVV10": 110.5, "r²SCAN": 111.3, "PBEsol": 108.4, "LDA": 108.6}, "steepest_slope_as_a_field_there_and_back_MV_per_cm": {"r²SCAN+rVV10": [12.5, 12.4], "r²SCAN": [13.5, 13.5], "PBEsol": [8.9, 8.8], "LDA": [8.3, 8.2]}, "reversed_state's_energy_meV_per_formula_unit": {"r²SCAN+rVV10": 1.3, "r²SCAN": 1.3, "PBEsol": 1.3, "LDA": 1.3}, "r²SCAN+rVV10": {"anions'_mean_travel_against_the_cations_A": 1.051, "effective_charge_of_an_anion_over_that_travel_e": -3.02, "images": {"charge_switched_uC_per_cm2": [0.0, 7.6, 17.3, 30.9, 49.6, 74.7, 112.4, 147.0, 172.1, 190.8, 203.7, 213.4, 221.0], "energy_meV_per_formula_unit": [0.0, 5.9, 21.8, 45.7, 69.9, 80.7, 74.9, 81.3, 70.1, 45.7, 23.1, 7.2, 1.3], "largest_force_left_eV_per_A": 0.05}}, "top": {"r²SCAN+rVV10": {"a_A": 3.4, "c_A": 4.394, "c_over_a": 1.293, "mean_u": 0.5319, "least_and_most_buckling_of_a_column_A": [-0.17, -0.09], "volume_per_cation_site_A3": 21.99, "by_element": {"Al": {"coordination": 4.2, "bond_A": 1.948, "bader_charge_e": 2.51}, "Sc": {"coordination": 4.7, "bond_A": 2.104, "bader_charge_e": 1.88}, "N": {"coordination": 4.2, "bond_A": 1.99, "bader_charge_e": -2.3}}}, "gap_eV": {"r²SCAN+rVV10": 2.03, "HSE06": 2.86}}}}, "lowest_free_path_found": {"search": "PET-MAD relaxed 10 paths, towards 1 reversed state. The one that was kept, by its r²SCAN+rVV10 top, began as the route by the layered hexagonal structure, taken by single columns. It has 19 high summits in PET-MAD, of which r²SCAN+rVV10 refined 1.", "barrier_meV_per_formula_unit": {"r²SCAN+rVV10": 60.0, "r²SCAN": 58.1, "PBEsol": 56.9, "HSE06": 56.9}, "r²SCAN+rVV10": {"barrier_eV_per_cell": 2.88, "barrier_over_the_lowest_uniform_one": 0.73, "columns_at_the_top": {"under a fifth of the way": 13, "on their way": 1, "over four fifths of the way": 10}}, "top": {"r²SCAN+rVV10": {"a_A": 3.287, "c_A": 4.958, "c_over_a": 1.508, "mean_u": 0.4878, "least_and_most_buckling_of_a_column_A": [-0.59, 0.59], "volume_per_cation_site_A3": 23.2, "by_element": {"Al": {"coordination": 3.9, "bond_A": 1.9, "bader_charge_e": 2.5}, "Sc": {"coordination": 4.0, "bond_A": 2.085, "bader_charge_e": 1.89}, "N": {"coordination": 3.7, "bond_A": 1.941, "bader_charge_e": -2.29}}}, "gap_eV": {"r²SCAN+rVV10": 3.21, "HSE06": 4.05}}}, "changes": {"from": "AlN, stress-free", "the barrier to uniform reversal by the layered hexagonal structure, in meV per formula unit": {"r²SCAN+rVV10": -144.4, "r²SCAN": -143.6, "PBEsol": -141.8, "LDA": -148.1, "HSE06": -143.3, "methods_agree_on_the_sign": "yes"}, "the barrier on the lowest free path found, in meV per formula unit": {"r²SCAN+rVV10": -35.0, "r²SCAN": -33.3, "HSE06": -35.1, "methods_agree_on_the_sign": "yes"}, "the polarisation that reverses by the layered hexagonal structure, in μC/cm²": {"r²SCAN+rVV10": -24.5, "r²SCAN": -23.4, "PBEsol": -25.4, "LDA": -27.4, "methods_agree_on_the_sign": "yes"}}, "r²SCAN+rVV10_structure_at_the_top_by_the_layered_hexagonal_structure": {"cell_A": [[10.199, 0.0, 0.0], [0.0, 11.777, 0.0], [0.0, 0.0, 8.789]], "fractional_positions": {"Al": "0.9979 0.0108 0.9622; 0.1603 0.2500 0.9618; 0.9973 0.1629 0.2158; 0.9946 0.0072 0.4670; 0.1583 0.2467 0.4674; 0.9943 0.1687 0.7136; 0.1563 0.4144 0.7080; 0.9964 0.6718 0.2187; 0.1582 0.9245 0.2175; 0.9923 0.5000 0.4635; 0.9928 0.6673 0.7085; 0.1581 0.9219 0.7114; 0.3282 0.1661 0.2138; 0.5020 0.4133 0.2146; 0.5041 0.2476 0.4593; 0.3343 0.4957 0.9603; 0.5065 0.7438 0.9577; 0.5047 0.9166 0.2168; 0.5087 0.7525 0.4722; 0.5090 0.9148 0.7133; 0.8334 0.2491 0.9588; 0.6727 0.1624 0.2264; 0.6710 0.9978 0.4622; 0.8339 0.2464 0.4712; 0.6717 0.1624 0.7055; 0.8344 0.4154 0.7084; 0.6674 0.5009 0.9603; 0.8396 0.9220 0.2219; 0.6699 0.4976 0.4707; 0.8333 0.7542 0.4636; 0.6758 0.6688 0.7074; 0.8367 0.9203 0.7074", "Sc": "0.1653 0.4107 0.2219; 0.9973 0.4970 0.9645; 0.1615 0.7563 0.9672; 0.1582 0.7548 0.4670; 0.3328 0.9954 0.9689; 0.5062 0.2490 0.9791; 0.3371 0.0002 0.4664; 0.3303 0.1698 0.7191; 0.5092 0.4131 0.7211; 0.3381 0.6679 0.2171; 0.3359 0.4928 0.4728; 0.3355 0.6696 0.7185; 0.6722 0.0002 0.9703; 0.8280 0.4093 0.2228; 0.8311 0.7562 0.9666; 0.6677 0.6658 0.2254", "N": "0.9983 0.0048 0.2361; 0.1612 0.2347 0.2362; 0.9962 0.1671 0.4867; 0.1501 0.4101 0.4819; 0.9967 0.0056 0.7292; 0.1500 0.2545 0.7298; 0.9967 0.1724 0.9786; 0.1750 0.4103 0.9784; 0.9959 0.5115 0.2364; 0.1566 0.7598 0.2291; 0.9855 0.6613 0.4815; 0.1528 0.9287 0.4816; 0.9964 0.5017 0.7230; 0.1513 0.7578 0.7271; 0.9963 0.6663 0.9842; 0.1513 0.9292 0.9847; 0.3357 0.9993 0.2287; 0.5007 0.2460 0.2335; 0.3327 0.1794 0.4777; 0.5147 0.4074 0.4820; 0.3344 0.9875 0.7279; 0.5147 0.2393 0.7327; 0.3209 0.1718 0.9850; 0.5029 0.4259 0.9822; 0.3433 0.4911 0.2321; 0.5033 0.7612 0.2409; 0.3434 0.6723 0.4814; 0.5155 0.9130 0.4848; 0.3219 0.4906 0.7302; 0.5176 0.7533 0.7268; 0.3435 0.6610 0.9753; 0.5043 0.9010 0.9829; 0.6684 0.9983 0.2373; 0.8361 0.2358 0.2419; 0.6673 0.1629 0.4754; 0.8324 0.4126 0.4848; 0.6725 0.0005 0.7248; 0.8303 0.2491 0.7239; 0.6816 0.1701 0.9929; 0.8204 0.4086 0.9761; 0.6561 0.4926 0.2405; 0.8425 0.7609 0.2383; 0.6714 0.6655 0.4831; 0.8357 0.9197 0.4794; 0.6820 0.5078 0.7267; 0.8345 0.7561 0.7224; 0.6608 0.6592 0.9790; 0.8481 0.9269 0.9868"}}, "run_times": ["one route's r²SCAN+rVV10 relaxations and elastic bands in our DFT code, with starts and steps from PET-MAD (96 atoms): 696 s on 4 vCPUs (AMD EPYC).", "a search for paths with PET-MAD, and its r²SCAN+rVV10 saddles in our DFT code, 2 runs (96 atoms): 1,788 to 3,454 s each on 16 vCPUs (AMD EPYC).", "r²SCAN+rVV10 single points in our DFT code, with a search for lower electronic states and Bader charges (96 atoms): 371 s on 16 vCPUs (AMD EPYC).", "the phases, bands and saddle relaxed again in r²SCAN, in our DFT code, with steps from PET-MAD (96 atoms): 456 s on 8 vCPUs (AMD EPYC).", "r²SCAN single points in our DFT code, with a search for lower electronic states (96 atoms): 157 s on 16 vCPUs (AMD EPYC).", "the phases, bands and saddle relaxed again in PBEsol, in our DFT code, with steps from PET-MAD (96 atoms): 428 s on 8 vCPUs (AMD EPYC).", "PBEsol single points in our DFT code, with a search for lower electronic states (96 atoms): 54 s on 16 vCPUs (AMD EPYC).", "the phases, bands and saddle relaxed again in LDA, in our DFT code, with steps from PET-MAD (96 atoms): 474 s on 8 vCPUs (AMD EPYC).", "LDA single points in our DFT code, with a search for lower electronic states (96 atoms): 39 s on 16 vCPUs (AMD EPYC).", "HSE06 single points in our DFT code, with a search for lower electronic states (96 atoms): 45 s on one H200.", "r²SCAN+rVV10 single points in our DFT code, with a search for lower electronic states and Berry phases (96 atoms): 311 s on 8 vCPUs (AMD EPYC).", "r²SCAN single points in our DFT code, with a search for lower electronic states and Berry phases (96 atoms): 217 s on 16 vCPUs (AMD EPYC).", "PBEsol single points in our DFT code, with a search for lower electronic states and Berry phases (96 atoms): 84 s on 16 vCPUs (AMD EPYC).", "LDA single points in our DFT code, with a search for lower electronic states and Berry phases (96 atoms): 54 s on 16 vCPUs (AMD EPYC)."]}